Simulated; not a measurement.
{"formula": "CaLa2Pd", "space_group": "Pnma", "property": "orbital make-up of the electronic states", "method": {"name": "r²SCAN, with Löwdin's projections of the states", "program": "our DFT code", "known_error": "In our tests on 61 crystals, our DFT code and VASP agreed within 0.05 eV on a centre and 1 point on a share nine times in ten, but another choice of orbitals often changes a share by 10 to 60% of itself, and typically moves a centre by 0.1 eV, or by 0.3 for an early metal's d and 0.7 for a metal's p."}, "notes": ["Our DFT code projects the states on free atoms' orbitals, made orthogonal by Löwdin's method, and our own script averages over energy, so counts and shares are approximate.", "A shell's centre is the mean energy of the middle 80% of its filled states, over all its element's atoms, and its marks are the means around their 10% and 90% points. Its count includes its share of the bonds, so a formally empty shell has one too.", "Energies are from the Fermi level, and states are counted down to −12 eV, or −17 for La 5d. A shell may have gaps between its marks, so its centre is a mean and needn't be a level. Weight in a distant band can pull a mark far out, and the centre too.", "Densities of states are of both spins, and are converged to about 5%, except beside narrow peaks and in dips. Those at the Fermi level are averaged over about 0.1 eV, so beside a steep edge they take in its tail.", "The rest of the states lies in shells that aren't named, such as most elements' outer s, or in no orbital, as between the atoms. Most metals' empty p shells aren't projected on, so their neighbours' counts and shares take in part of that weight.", "The empty d shell of Ca is projected on for the shares, and not for the counts.", "The d shells of Ca and La are wide enough to take in part of the neighbours' states, so their weight in the filled states and at the Fermi level can be too high.", "The f shell of La is empty in the free atom, so its count is mixed in from other states, and its weight in the filled states and at the Fermi level depends much on the projection."], "caution": "The crystal's structure or ground state is in some doubt; see the notes after the results.", "structure": {"cell": {"a": 7.487, "b": 10.518, "c": 6.62}, "sites": [["Ca", "4c", 0.0373, 0.25, 0.1524], ["La", "8d", 0.1663, 0.0645, 0.6741], ["Pd", "4c", 0.3812, 0.25, 0.9113]], "relaxed_in": "r²SCAN", "starting_structure": "a calculated one from the Alexandria database"}, "values": {"filled_shells": {"La 5d": {"electrons_per_atom": 2.4, "centre_eV": -1.2, "lower_mark_eV": -3.5, "upper_mark_eV": -0.2}, "La 4f": {"electrons_per_atom": 0.1, "centre_eV": -1.64, "lower_mark_eV": -3.6, "upper_mark_eV": -0.1}, "Pd 4d": {"electrons_per_atom": 9.3, "centre_eV": -3.44, "lower_mark_eV": -3.7, "upper_mark_eV": -3.2}}, "states_at_the_fermi_level_per_eV_per_atom": 0.73, "mean_states_per_eV_per_atom_in_ranges_from_the_fermi_level": {"−1.5 to 0 eV": 0.86, "−0.3 to 0 eV": 1.01, "0 to 0.3 eV": 0.79, "0 to 1.5 eV": 1.36}, "shares_at_the_fermi_level_percent": {"La 5d": 63, "Ca 3d": 12, "La 4f": 5, "Pd 4d": 3, "the rest": 18}, "states_at_the_fermi_level_per_eV_per_atom_of_its_element": {"Ca 3d": 0.34, "La 5d": 0.92, "La 4f": 0.07, "Pd 4d": 0.09}}, "ground_state": {"method": "r²SCAN", "program": "our DFT code", "energy_above_hull_meV_per_atom": 27, "magnetic_order": "ferromagnetic", "kind_of_order_is_decided_in_this_method": false}, "notes_on_the_results": {"notes": ["Within 1.5 eV of the Fermi level the density of states, per eV and atom and averaged over about 0.1 eV, is highest (1.95) at the upper end of that range. Within 1.5 eV of the Fermi level it is lowest (0.58) at −1.15 eV.", "The remaining notes are on the crystal's structure and ground state.", "The magnetic order is undecided, since a rougher run with opposed spins, which are slight within the atomic spheres, ended near or below parallel spins and wasn't followed up. DFT often gives a metal weak moments that the real one lacks, so this one's may not be real."]}, "run_times": {"this_property": ["Our DFT code, r²SCAN single point with density of states, 2 runs (16 atoms, 120 k-points, 630-point k-mesh for the density of states, spin-polarised): 2.0 to 2.9 min each on 16 vCPUs (AMD EPYC).", "Of these, the runs added for the analysis of the shells (methods run: r²SCAN) used 46 vCPU-minutes.", "Of these, the runs added for the analysis of the Fermi level (methods run: r²SCAN) used 32 vCPU-minutes.", "A calculation may also rest on runs that weren't added for it."]}}